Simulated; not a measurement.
{"formula": "Ba2Cu3AuSb4", "space_group": "P-4m2", "property": "surface energy and work function", "of": {"face": "(1 0 0)", "terminations": ["BaCu2Sb2, with BaCuAuSb2 at 2.38 Å beneath it as cut", "BaCuAuSb2, with BaCu2Sb2 at 2.38 Å beneath it as cut"]}, "method": {"name": "r²SCAN on a slab", "program": "dft", "known_error": "In our r²SCAN tests, work functions were 0.2 eV too low on average and up to 0.7 (37 faces of 16 crystals), and five elements' mean surface energies within 21% of measurement; compounds' are untested."}, "notes": ["The surface stress is rough: in our test on one face of a metal, it went from 0.8 to 1.9 N/m with the mesh and the thickness.", "The cut breaks 11.7 Ba–Sb (3.57 to 3.65 Å), 9.8 Ba–Cu (3.54 to 3.67 Å), 5.9 Cu–Sb (2.71 to 2.78 Å), 2.0 Au–Sb (2.78 Å) and 2.0 Ba–Au (3.54 Å) bonds per nm², besides 3.9 Cu–Au (3.37 Å) contacts, for the two new faces together.", "The slab's two sides differ, so its energy and stress are their means, and any pair of numbers is in the order of the terminations.", "The slab is bare and stoichiometric. A learned potential (PET-OMat) chose its cut and starting positions, from which r²SCAN relaxed it, with its middle held. A reconstruction may have been missed, and no other thickness was tried.", "The values leave out spin–orbit coupling."], "structure": {"cell": {"a": 4.763, "c": 10.76}, "sites": [["Ba", "2g", 0, 0.5, 0.243], ["Cu", "1a", 0, 0, 0], ["Cu", "2g", 0, 0.5, 0.621], ["Au", "1b", 0.5, 0.5, 0], ["Sb", "1c", 0.5, 0.5, 0.5], ["Sb", "1d", 0, 0, 0.5], ["Sb", "2g", 0, 0.5, 0.8667]], "relaxed_in": "r²SCAN", "starting_structure": "a calculated one from the Alexandria database", "slab": {"atoms": 30, "thickness_A": 14.3, "surface_cell": {"a": 4.76, "b": 10.76, "gamma": 90.0}}}, "values": {"mean_surface_energy_J_per_m2": 0.59, "work_function_eV": [3.83, 3.88], "mean_tensile_surface_stress_averaged_over_directions_N_per_m": 1.6, "outer_atoms_move_out_from_slab_middle_A": [{"Ba": -0.03, "Cu": {"least": -0.45, "greatest": -0.16}, "Sb": 0.13}, {"Ba": -0.02, "Cu": -0.15, "Au": -0.25, "Sb": 0.1}]}, "ground_state": {"method": "r²SCAN", "program": "dft", "energy_above_hull_meV_per_atom": 31, "magnetic_order": "none"}, "run_times": {"this_property": ["The learned potential PET-OMat, first guess at the structure, which DFT may not use (10 atoms): 10 s on 4 vCPUs (AMD EPYC).", "The learned potential PET-OMat, screening and relaxations of candidate slabs, 3 runs (at most 112 atoms): from 25 s (1 face) to 4.7 min (12 faces) on 16 vCPUs (Intel Xeon), summing to 5.7 min.", "r²SCAN relaxation in a fixed cell, 4 runs (cell with vacuum): from 20 s (10 atoms, 64 k-points, 4 steps) to 3.0 min (40 atoms, 18 k-points, 6 steps) on 16 vCPUs (Intel Xeon), summing to 7.3 min.", "r²SCAN single point, 7 runs: from 33 s (10 atoms, 1,008 k-points) to 2.4 min (40 atoms, 45 k-points, cell with vacuum) on 16 vCPUs (Intel Xeon), summing to 9.5 min.", "r²SCAN single point (10 atoms, 144 k-points, cell with vacuum): 1.7 min on 4 vCPUs (Intel Xeon).", "Together these used 6.1 vCPU-hours.", "These runs were for 4 cuts of its faces together."]}}